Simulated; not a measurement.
{"material": "AlN with In on 4.17% of the cation sites and Y on 4.17% of the cation sites, stress-free", "series": ["AlN with 2 X on cation sites and 2 Y on cation sites, in a cell of 48 formula units, stress-free: the element X changes", "AlN with 2 In on cation sites and 2 X on cation sites, in a cell of 48 formula units, stress-free: the element X changes", "AlN with n In on cation sites and n Y on cation sites, in a cell of 48 formula units, stress-free: the number n changes"], "method": "Plane-wave PAW DFT in our DFT code, with static nuclei, in a neutral periodic cell of 48 formula units, Al44In2Y2N48. Structures were searched with the learned potential PET-MAD, which also proposed the steps, and relaxed on r²SCAN+rVV10's forces at the k-point (¼, ¼, ¼). Values in r²SCAN, PBEsol and LDA are each relaxed again in that functional, on its own lattice, and HSE06's are single points on the r²SCAN+rVV10 structures. Energies, gaps and charges are taken on four k-points that include Γ, after a search for lower electronic states, which also tries spin in the main method, and in the others if the gap is narrow. A gap is between the last filled and the first empty level there, a defect's included. The smooth cutoff is centred at 570 eV, or 510 eV in HSE06. The cell's size and c/a are free, and it keeps its hexagonal shape. The cations are in one fixed quasi-random arrangement. Coordinations are Hoppe's effective ones, with their weighted bond lengths. The dopants' and vacancies' sites aren't searched again in the reversed state, so it can differ in energy. Uniform reversal is a climbing elastic band on which the columns of atoms along c are held in step. The atoms are otherwise free. A barrier is its top over the starting state. That top wasn't tested for a second unstable direction, so a lower way may lie beside it. The polarisation is half the charge that a reversal moves along c, by Berry phases. Those phases, and the images' and the reversed state's energies, are at (¼, ¼, ¼). The steepest slope is the field along c at which the band's own path would run downhill throughout. Nothing is relaxed in a field, so it only estimates the intrinsic coercive field. Real films switch by nuclei and moving walls, at lower fields. The free path holds no atoms, and its barrier depends on the cell's size. It was searched with PET-MAD, on which its way between the saddles rests. The other methods have only the saddle that is highest in the main one.", "known_errors": ["The checks against measurements give mean differences, for r²SCAN+rVV10 unless another method is named. Our marks were set beforehand. A value's is in brackets, and changes between compositions or stresses have to be within 50% of their size, with 80% going the right way.", "The polarisation, against the remanent one of AlScN, AlBN, AlYN, AlGdN, GaScN and ZnMgO films: 7% off on 15 values (mark 10%); the changes are 37% off; 6 of 6 go the right way. This met our marks.", "The steepest slope of a uniform reversal's energy against its polarisation, in stress-free cells, against alloy films' coercive fields: 4.0 times as large on 9 values (mark 50%). This missed our marks. In clamped AlScN it's 6 times. Films switch by nuclei and moving walls.", "That slope's relative changes, against those of coercive fields: the changes are 39% off; 12 of 14 go the right way. This met our marks.", "Barriers have no measured values. Other dopants weren't checked, nor the effects of vacancies.", "VASP's r²SCAN+rVV10 differs by 1% on 6 barriers (of 228 meV per formula unit on average).", "In undoped crystals, on 24 barriers (of 409 meV per formula unit on average), the differences from the RPA are 3% for r²SCAN+rVV10, 4% for r²SCAN, 8% for PBEsol, 4% for LDA and 2% for HSE06.", "The free path is searched twice, the second time harder, and the lower sound one is kept. ", "Our DFT code warns that the Berry phases' mesh is coarse, but 2×2×4 k-points changed 7 polarisations by 0.2% at most.", "Another quasi-random arrangement of the dopants changed 12 uniform barriers by 4% on average, and 19 meV per formula unit at most."], "starting_state": {"r²SCAN+rVV10": {"a_A": 3.152, "c_A": 5.029, "c_over_a": 1.595, "mean_u": 0.3828, "least_and_most_buckling_of_a_column_A": [0.42, 0.65], "volume_per_cation_site_A3": 21.64, "by_element": {"Al": {"coordination": 4.0, "bond_A": 1.897, "bader_charge_e": 2.5}, "In": {"coordination": 4.0, "bond_A": 2.114, "bader_charge_e": 1.54}, "Y": {"coordination": 4.0, "bond_A": 2.183, "bader_charge_e": 1.98}, "N": {"coordination": 3.9, "bond_A": 1.905, "bader_charge_e": -2.44}}}, "gap_eV": {"r²SCAN+rVV10": 4.11, "HSE06": 4.92}}, "uniform_reversal": {"by the layered hexagonal structure": {"motion": "Each buckled layer flattens, and buckles the other way.", "barrier_meV_per_formula_unit": {"r²SCAN+rVV10": 240.3, "r²SCAN": 249.5, "PBEsol": 204.6, "LDA": 204.9, "HSE06": 237.6}, "polarisation_uC_per_cm2": {"r²SCAN+rVV10": 129.8, "r²SCAN": 129.6, "PBEsol": 128.9, "LDA": 130.9}, "steepest_slope_as_a_field_there_and_back_MV_per_cm": {"r²SCAN+rVV10": [31.3, 30.3], "r²SCAN": [32.0, 31.0], "PBEsol": [27.3, 26.5], "LDA": [27.8, 27.0]}, "reversed_state's_energy_meV_per_formula_unit": {"r²SCAN+rVV10": 2.4, "r²SCAN": 2.4, "PBEsol": 2.3, "LDA": 2.4}, "r²SCAN+rVV10": {"anions'_mean_travel_against_the_cations_A": 1.179, "effective_charge_of_an_anion_over_that_travel_e": -2.97, "images": {"charge_switched_uC_per_cm2": [0.0, 8.0, 18.8, 34.6, 56.8, 76.9, 94.5, 109.6, 176.0, 214.0, 240.5, 251.7, 259.6], "energy_meV_per_formula_unit": [0.0, 17.2, 60.8, 125.4, 192.1, 225.8, 238.3, 240.5, 230.2, 160.5, 63.3, 18.9, 2.4], "largest_force_left_eV_per_A": 0.06}}, "top": {"r²SCAN+rVV10": {"a_A": 3.326, "c_A": 4.274, "c_over_a": 1.285, "mean_u": 0.4831, "least_and_most_buckling_of_a_column_A": [0.05, 0.08], "volume_per_cation_site_A3": 20.48, "by_element": {"Al": {"coordination": 4.4, "bond_A": 1.944, "bader_charge_e": 2.52}, "In": {"coordination": 4.8, "bond_A": 2.144, "bader_charge_e": 1.64}, "Y": {"coordination": 4.9, "bond_A": 2.199, "bader_charge_e": 1.96}, "N": {"coordination": 4.3, "bond_A": 1.953, "bader_charge_e": -2.46}}}, "gap_eV": {"r²SCAN+rVV10": 3.26, "HSE06": 3.99}}}}, "lowest_free_path_found": {"search": "PET-MAD relaxed 10 paths, towards 1 reversed state. The one that was kept, by its r²SCAN+rVV10 top, began as the route by the layered hexagonal structure, taken by single columns. It has 20 high summits in PET-MAD, of which r²SCAN+rVV10 refined 2.", "barrier_meV_per_formula_unit": {"r²SCAN+rVV10": 81.9, "r²SCAN": 78.6, "PBEsol": 80.0, "LDA": 83.0, "HSE06": 78.6}, "r²SCAN+rVV10": {"barrier_eV_per_cell": 3.93, "barrier_over_the_lowest_uniform_one": 0.34, "columns_at_the_top": {"under a fifth of the way": 18, "on their way": 2, "over four fifths of the way": 4}}, "top": {"r²SCAN+rVV10": {"a_A": 3.166, "c_A": 5.072, "c_over_a": 1.602, "mean_u": 0.433, "least_and_most_buckling_of_a_column_A": [-0.64, 0.66], "volume_per_cation_site_A3": 22.01, "by_element": {"Al": {"coordination": 3.9, "bond_A": 1.891, "bader_charge_e": 2.5}, "In": {"coordination": 4.0, "bond_A": 2.115, "bader_charge_e": 1.56}, "Y": {"coordination": 4.1, "bond_A": 2.204, "bader_charge_e": 1.99}, "N": {"coordination": 3.8, "bond_A": 1.899, "bader_charge_e": -2.44}}}, "gap_eV": {"r²SCAN+rVV10": 3.64, "HSE06": 4.37}}}, "changes": {"from": "AlN, stress-free", "the barrier to uniform reversal by the layered hexagonal structure, in meV per formula unit": {"r²SCAN+rVV10": 14.1, "r²SCAN": 14.7, "PBEsol": 10.1, "LDA": 10.8, "HSE06": 14.0, "methods_agree_on_the_sign": "yes"}, "the barrier on the lowest free path found, in meV per formula unit": {"r²SCAN+rVV10": -13.1, "r²SCAN": -12.8, "PBEsol": -12.5, "LDA": -13.0, "HSE06": -13.4, "methods_agree_on_the_sign": "yes"}, "the polarisation that reverses by the layered hexagonal structure, in μC/cm²": {"r²SCAN+rVV10": -5.2, "r²SCAN": -5.1, "PBEsol": -4.9, "LDA": -5.1, "methods_agree_on_the_sign": "yes"}}, "r²SCAN+rVV10_structure_at_the_top_by_the_layered_hexagonal_structure": {"cell_A": [[9.979, 0.0, 0.0], [0.0, 11.523, 0.0], [0.0, 0.0, 8.548]], "fractional_positions": {"Al": "0.9983 0.0024 0.9739; 0.1638 0.2495 0.9749; 0.0010 0.1662 0.2243; 0.1596 0.4151 0.2154; 0.9957 0.0013 0.4763; 0.1608 0.2503 0.4748; 0.9997 0.1666 0.7255; 0.1589 0.4156 0.7347; 0.9970 0.5009 0.9751; 0.1622 0.7511 0.9742; 0.0034 0.6670 0.2248; 0.1608 0.9164 0.2174; 0.9947 0.4988 0.4752; 0.1612 0.7535 0.4766; 0.0008 0.6652 0.7256; 0.1615 0.9171 0.7327; 0.3310 0.0010 0.9759; 0.5020 0.2433 0.9799; 0.3298 0.1695 0.2182; 0.5061 0.4076 0.2198; 0.5065 0.2422 0.4686; 0.3302 0.1663 0.7311; 0.3301 0.5021 0.9785; 0.4969 0.7549 0.9663; 0.3281 0.6756 0.2162; 0.4995 0.9219 0.2183; 0.4995 0.7562 0.4853; 0.3282 0.6745 0.7344; 0.5024 0.9207 0.7319; 0.6699 0.9996 0.9742; 0.8351 0.2479 0.9755; 0.6709 0.1631 0.2224; 0.8371 0.4100 0.2231; 0.6729 0.9990 0.4757; 0.8345 0.2479 0.4739; 0.6711 0.1618 0.7268; 0.8390 0.4128 0.7268; 0.6722 0.4954 0.9706; 0.8391 0.7530 0.9681; 0.8382 0.9203 0.2232; 0.6764 0.4950 0.4796; 0.8388 0.7530 0.4829; 0.6700 0.6688 0.7270; 0.8355 0.9181 0.7269", "In": "0.3303 0.0004 0.4736; 0.5007 0.4107 0.7266", "Y": "0.3322 0.5017 0.4709; 0.6664 0.6678 0.2232", "N": "0.9993 0.0042 0.2130; 0.1635 0.2496 0.2118; 0.9997 0.1646 0.4687; 0.1455 0.4086 0.4610; 0.9996 0.0018 0.7196; 0.1656 0.2508 0.7206; 0.9994 0.1668 0.9637; 0.1619 0.4158 0.9720; 0.9960 0.5021 0.2135; 0.1628 0.7508 0.2125; 0.0006 0.6640 0.4704; 0.1479 0.9123 0.4624; 0.9989 0.4997 0.7192; 0.1626 0.7533 0.7207; 0.9998 0.6653 0.9628; 0.1627 0.9171 0.9699; 0.3299 0.0025 0.2051; 0.5016 0.2413 0.2144; 0.3309 0.1834 0.4629; 0.5225 0.4043 0.4533; 0.3292 0.9993 0.7307; 0.5018 0.2290 0.7157; 0.3312 0.1688 0.9686; 0.5005 0.4124 0.9780; 0.3326 0.5024 0.2035; 0.4817 0.7631 0.2090; 0.3316 0.6900 0.4669; 0.5158 0.9151 0.4672; 0.3171 0.5080 0.7340; 0.4981 0.7534 0.7244; 0.3304 0.6712 0.9665; 0.5013 0.9217 0.9648; 0.6698 0.9980 0.2128; 0.8366 0.2462 0.2171; 0.6718 0.1619 0.4633; 0.8364 0.4129 0.4670; 0.6704 0.9987 0.7197; 0.8334 0.2480 0.7152; 0.6705 0.1653 0.9685; 0.8371 0.4119 0.9652; 0.6721 0.4809 0.2104; 0.8540 0.7608 0.2152; 0.6665 0.6664 0.4844; 0.8349 0.9173 0.4686; 0.6830 0.5035 0.7206; 0.8378 0.7530 0.7176; 0.6683 0.6679 0.9531; 0.8350 0.9177 0.9643"}}, "run_times": ["one route's r²SCAN+rVV10 relaxations and elastic bands in our DFT code, with starts and steps from PET-MAD (96 atoms): 1,017 s on 8 vCPUs (AMD EPYC 9755).", "a search for paths with PET-MAD, and its r²SCAN+rVV10 saddles in our DFT code, 2 runs (96 atoms): 2,890 to 6,214 s each on 16 vCPUs (AMD EPYC 9755, Intel Xeon 6975P-C).", "r²SCAN+rVV10 single points in our DFT code, with a search for lower electronic states and Bader charges (96 atoms): 502 s on 8 vCPUs (AMD EPYC 9755).", "the phases, bands and saddle relaxed again in r²SCAN, in our DFT code, with steps from PET-MAD (96 atoms): 307 s on 8 vCPUs (AMD EPYC 9755).", "r²SCAN single points in our DFT code, with a search for lower electronic states (96 atoms): 368 s on 8 vCPUs (AMD EPYC 9755).", "the phases, bands and saddle relaxed again in PBEsol, in our DFT code, with steps from PET-MAD (96 atoms): 315 s on 8 vCPUs (AMD EPYC 9755).", "PBEsol single points in our DFT code, with a search for lower electronic states (96 atoms): 62 s on 8 vCPUs (AMD EPYC 9755).", "the phases, bands and saddle relaxed again in LDA, in our DFT code, with steps from PET-MAD (96 atoms): 478 s on 8 vCPUs (AMD EPYC 9755).", "LDA single points in our DFT code, with a search for lower electronic states (96 atoms): 73 s on 8 vCPUs (AMD EPYC 9755).", "HSE06 single points in our DFT code, with a search for lower electronic states (96 atoms): 30 s on one H100.", "r²SCAN+rVV10 single points in our DFT code, with a search for lower electronic states and Berry phases (96 atoms): 387 s on 8 vCPUs (AMD EPYC 9755).", "r²SCAN single points in our DFT code, with a search for lower electronic states and Berry phases (96 atoms): 441 s on 8 vCPUs (AMD EPYC 9755).", "PBEsol single points in our DFT code, with a search for lower electronic states and Berry phases (96 atoms): 99 s on 8 vCPUs (AMD EPYC 9755).", "LDA single points in our DFT code, with a search for lower electronic states and Berry phases (96 atoms): 70 s on 8 vCPUs (AMD EPYC 9755)."]}